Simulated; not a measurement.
{"formula": "Co2NbGa", "space_group": "Fm-3m", "property": "surface energy and work function", "of": {"face": "(1 1 1)", "termination": "half a plane of Ga, with Co at 0.85 Å beneath it as cut"}, "method": {"name": "r²SCAN on a slab", "program": "dft", "known_error": "In our r²SCAN tests on four faces of Fe and Ni, work functions were 0.25 to 1.0 eV too low, and Fe's mean surface energy matched measurement; other magnets' are untested."}, "notes": ["The slab was started in the crystal's magnetic order, and no other was tried at the face.", "The surface stress is rough: in our test on one face of a metal, it went from 0.8 to 1.9 N/m with the mesh and the thickness.", "The moments are sizes, for each element's outermost atoms, however deep those lie. Each is within a sphere whose radius is about 0.4 of its atom's shortest bond, so a change in that bond at the face changes the value by that alone.", "The cut leaves half of one plane on each side, and a face that ends in a whole plane can have very different values.", "The cut breaks 26.3 Co–Ga (2.56 Å), 19.7 Co–Co (2.96 Å), 19.7 Nb–Ga (2.96 Å) and 13.2 Co–Nb (2.56 Å) bonds per nm², for the two new faces together.", "The slab is bare and stoichiometric. A learned potential (PET-OMat) chose its cut and starting positions, from which r²SCAN relaxed it. A reconstruction may have been missed, and no other thickness was tried.", "The remaining notes are on the crystal's structure and ground state.", "r²SCAN can give a metal moments that are too large, or that the real one lacks, and can choose the wrong order."], "structure": {"cell": {"a": 5.924}, "sites": [["Co", "8c", 0.25, 0.25, 0.25], ["Nb", "4a", 0, 0, 0], ["Ga", "4b", 0.5, 0.5, 0.5]], "relaxed_in": "r²SCAN", "starting_structure": "a measured one from the Crystallography Open Database", "slab": {"atoms": 24, "thickness_A": 10.3, "surface_cell": {"a": 4.19, "b": 7.25, "gamma": 90.0}}}, "values": {"surface_energy_J_per_m2": 2.74, "work_function_eV": 4.76, "tensile_surface_stress_averaged_over_directions_N_per_m": 1.5, "outer_atoms_move_out_from_slab_middle_A": {"Ga": -0.16}, "moment_within_spheres_of_topmost_atoms_μB": {"Co": 1.3}, "their_moment_within_spheres_in_the_crystal_μB": {"Co": 1.18}}, "ground_state": {"method": "r²SCAN", "program": "dft", "energy_above_hull_meV_per_atom": 0, "magnetic_order": "ferromagnetic"}, "notes_on_the_results": {"notes": ["Another cut of this face gives 2.81 J/m², as the mean of its two sides."]}, "run_times": {"this_property": ["The learned potential PET-OMat, first guess at the structure, which DFT may not use (4 atoms): 7 s on 4 vCPUs (Intel Xeon).", "The learned potential PET-OMat, screening and relaxations of candidate slabs, 3 runs (at most 96 atoms): from 16 s (1 face) to 65 s (7 faces) on 16 vCPUs, summing to 98 s.", "r²SCAN relaxation in a fixed cell, 5 runs (spin-polarised, cell with vacuum): from 25 s (12 atoms, 81 k-points, 5 steps) to 98 s (32 atoms, 49 k-points, 5 steps) on 16 vCPUs (AMD EPYC), summing to 4.6 min.", "r²SCAN single point, 7 runs (spin-polarised): from 21 s (12 atoms, 169 k-points, cell with vacuum) to 2.1 min (32 atoms, 100 k-points, cell with vacuum) on 16 vCPUs (AMD EPYC), summing to 6.5 min.", "r²SCAN single point, 3 runs (4 atoms, spin-polarised): from 50 s (3,211 k-points) to 1.7 min (4,030 k-points) on 4 vCPUs (AMD EPYC), summing to 3.5 min.", "Together these used 3.6 vCPU-hours.", "These runs were for 5 cuts of its faces together."]}}